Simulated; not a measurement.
{"formula": "Ta2WMo", "space_group": "P4/mmm", "property": "optical response and colour of a metal", "method": {"name": "r²SCAN", "program": "dft", "known_error": "In our tests on 21 metals, its reflectance near 633 nm missed the measured one by 4 percentage points in the median, but by 19 to 28 in copper, TiN and AuAl₂, and in an earlier test by 38 in VN."}, "notes": ["The spectrum is that of independent particles, without local fields or spin–orbit coupling. The free electrons' damping isn't calculated, but taken as 0.1 eV. The transitions between bands are smeared by 0.1 eV, and their lifetimes, which would smooth peaks and dips, are left out.", "A reflectance is a flat surface's at normal incidence, and the colour is that of its mirror reflection in daylight. They and ε are means over polarisations. The film is free-standing and has that mean ε, and the sunlight is AM1.5G. The sphere is far smaller than the wavelength, and a value for a range is a mean over photon energy.", "The lowest plasmon is taken as the first energy at which ε₁ rises through zero with an ε₂ under 2, or under 5 if that zero is sharp. The strongest peak of energy loss can lie far higher. Over 8 eV ε₁ often grazes zero, so the plasmon can be many eV wide, and another zero could have counted. Its energy hasn't been tested against measurement."], "structure": {"cell": {"a": 3.219, "c": 6.448}, "sites": [["Ta", "2g", 0, 0, 0.2513], ["W", "1c", 0.5, 0.5, 0], ["Mo", "1d", 0.5, 0.5, 0.5]], "relaxed_in": "r²SCAN", "starting_structure": "a calculated one from the Alexandria database"}, "values": {"unscreened_plasma_energy_of_free_electrons_eV": 7.79, "least_unscreened_plasma_energy_over_polarisations_eV": 7.73, "polarisation_of_plasmon_and_onset": "none, as they are those of the mean ε", "lowest_plasmon_eV": 14.99, "interband_onset_eV": null, "reflectance_percent": {"450 nm": 49, "550 nm": 49, "633 nm": 54, "650 nm": 56}, "permittivity_at_633_nm": {"ε1": -3.2, "ε2": 15}, "interband_ε2": {"0.5 eV": 40, "0.75 eV": 29, "1 eV": 25, "1.25 eV": 25, "1.5 eV": 25, "2 eV": 15, "3 eV": 18, "5 eV": 21}, "plasmonic_quality_−ε1/ε2_at_633_nm": 0.21, "colour_CIELAB": {"L*": 76, "a*": 4, "b*": 1, "C*": 4}, "sunlight_absorbed_by_an_opaque_piece_percent": 34, "daylight_through_a_10_nm_film_percent": 28, "width_of_hyperbolic_range_eV": 0.0, "absorption_of_a_small_sphere_in_water_um2_per_um3": {"400 to 700 nm": 14, "700 to 1350 nm": 4.2}, "mean_interband_ε2_from_800_to_2500_nm": 27}, "ground_state": {"method": "r²SCAN", "program": "dft", "energy_above_hull_meV_per_atom": 8, "magnetic_order": "none"}, "notes_on_the_results": {"notes": ["The free electrons' plasma energy is 7.79 eV (7.8 across c and 7.7 along c). The mean ε₁ first rises through zero at 2.16 eV, but with an ε₂ of 16 that is too damped to count as a plasmon. The lowest zero that is sharp, or has little loss, is the plasmon at 14.99 eV.", "Up to 8 eV, the mean ε₂ of the transitions between bands has a local peak of 21 at 5.0 eV. It is already over 1 at 0.3 eV, the lowest energy that is looked at, so no onset is given. A clear window, in which it stays under 1 just above the plasmon, is looked for only where the plasmon lies under 5 eV.", "The absorption of a small sphere of it in water has no strong, clear peak between 0.5 and 5 eV. The sphere's plasmon needs ε₁ near −3.5 and a small ε₂.", "From 4.73 eV to 4.98 eV, ε₁ is negative for one polarisation and positive for another. But to count as hyperbolic it has to be larger in size than ε₂ in both, and no such range is 0.05 eV wide. Within that stretch it comes nearest at 4.89 eV, where ε is 1.2 + 19i across c and −1.3 + 20i along c."]}, "run_times": {"this_property": ["r²SCAN single point with independent-particle optics (4 atoms, 968 k-points, 41 empty bands, k·p interpolation between the k-points): 4.7 min on 4 vCPUs (AMD EPYC)."]}}